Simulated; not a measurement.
{"formula": "Cu2ZnSiSe2S2", "space_group": "C2", "property": "point defect", "of": {"defect": "Zn vacancy"}, "method": {"name": "HSE06 supercell at one k-point, with the atoms held where r²SCAN left them after a search in PBEsol, and corrected for its size", "program": "VASP 6.6.1, with our DFT code for the band gap and the permittivities, and pydefect 0.10.1 for the correction"}, "notes": ["Charges from +2 to −2 were calculated, in a supercell of 48 atoms whose images lie 10.1 Å apart. There, at one mean-value k-point, away from Γ, VASP relaxed 22 defect structures with PBEsol, and then, with r²SCAN, the best at each charge that the defect held. A relaxation stops, often at its first step in the second functional, once it is predicted to gain under 4 meV more in the first or 8 meV in the second, and that gain is counted. One that runs out of steps may have up to 50 meV left. The size correction (after Kumagai and Oba) uses a static permittivity of 9.2 to 10.2 by axis.", "At a charge of 0 or above, the vacancy's holes can bond the anions around it in many ways. So further starting structures brought those anions together, or moved one towards the empty site. The most promising new structures, if any, were also relaxed in r²SCAN, and count where it finds them clearly lower. A still lower one isn't ruled out.", "The remaining notes are on the crystal's structure and ground state.", "r²SCAN puts Cu's and Ag's filled d levels too high, so such a compound's gap is typically 0.6 to 1.1 eV too narrow, and can close."], "caution": "Some of these results are doubtful; see the notes after them.", "structure": {"cell": {"a": 12.006, "b": 5.363, "c": 5.373, "beta": 116.04}, "sites": [["Cu", "4c", 0.2502, 0, 0.2811], ["Zn", "2a", 0, 0.4911, 0], ["Si", "2b", 0, 0.0148, 0.5], ["Se", "4c", 0.1277, 0.7682, 0.8631], ["S", "4c", 0.1204, 0.2381, 0.3859]], "relaxed_in": "r²SCAN", "starting_structure": "a calculated one from the Open Quantum Materials Database"}, "values": {"host_band_gap_eV": 2.06, "stable_charges": [0, -1, -2], "transition_levels": [{"charges": "0/-1", "above_valence_band_eV": null, "below_conduction_band_eV": null}, {"charges": "-1/-2", "above_valence_band_eV": null, "below_conduction_band_eV": null}]}, "ground_state": {"method": "r²SCAN", "program": "our DFT code", "energy_above_hull_meV_per_atom": 10, "magnetic_order": "none"}, "notes_on_the_results": {"notes": ["VASP then ran HSE06 on three of the defect's structures and on the perfect cell, with the atoms held. Those are the states that were stable in r²SCAN or might become so, and the hybrid hasn't tested any other charge. The valence-band top is the perfect cell's highest level, moved by r²SCAN's step from its k-point to the true top, and the gap of 2.1 eV is HSE06's by our DFT code.", "A carrier is widely spread in the hybrid. In so small a cell its exchange with itself and the size correction then make its level too deep, so that isn't settled. In our tests such acceptors came out 0.15 to 0.35 eV deeper than measured.", "As the Fermi level rises through the gap, the defect's charge goes from 0 to −1, then −2. (0/−1) isn't settled, and came out 0.17 eV above the valence-band top and 1.88 eV below the conduction-band bottom. (−1/−2) isn't settled, and came out 0.60 eV above the valence-band top and 1.45 eV below the conduction-band bottom. No positive state was found to be stable in the gap.", "Counting from the valence-band top, the study from r²SCAN's energies, in the same gap, has (0/−1) not settled; (−1/−2) at 0.38 eV.", "At a charge of −2, its 2 nearest S (at first 2.37 Å away) move by under 0.05 Å on average, and its 2 nearest Se (at first 2.47 Å away) move about 0.1 Å inwards. At a charge of −1, with one unpaired electron and 54% of the atoms' spin on two Se and six Cu, its 2 nearest S (at first 2.37 Å away) move about 0.05 Å inwards, and its 2 nearest Se (at first 2.47 Å away) move about 0.1 Å inwards. At a charge of 0, its 2 nearest S (at first 2.37 Å away) move about 0.05 Å inwards, and its 2 nearest Se (at first 2.47 Å away) move about 0.1 Å inwards.", "At a charge of 0 and −1 a carrier has a wide orbital, which in so small a cell gains up to 0.14 eV too much by exchange with itself, so it may be bound that much less."], "on_the_method": {"known_error": "This sort of defect wasn't checked systematically, but donors' levels deeper than 0.1 eV were 0.3 eV from measured ones on average, and anion vacancies' 0.5 eV."}}, "run_times": {"this_property": ["Our DFT code, r²SCAN single point (8 atoms, 60 k-points): 18 s on 4 vCPUs (AMD EPYC 7R13).", "Our DFT code, HSE06 single point with band energies (8 atoms, 5×5×5 k-mesh, bands at 2 k-points): 68 s on 16 vCPUs (AMD EPYC).", "Our DFT code, r²SCAN single point with band energies (8 atoms, 128 k-points, bands at 4 k-points): 18 s on 4 vCPUs (Intel Xeon 6975P-C).", "Our DFT code, r²SCAN DFPT Γ-point phonons, permittivity and Born charges with their ground state (8 atoms, 128 k-points, further k-points of its own for the field's response): 6 s on one H100 GPU.", "pydefect, finite-size charge corrections, 18 runs: 1 to 2 s each on 4 vCPUs, summing to 34 s.", "Its runs, timed or not, include those on the perfect crystal, and the semilocal search for the defect's structures."]}}